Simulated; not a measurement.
{"formula": "K3OCl", "space_group": "Pnma", "property": "lattice thermal conductivity", "of": {"temperature_K": 300}, "method": {"name": "the phonons' Boltzmann equation with three-phonon, four-phonon and isotope scattering, and wave-like tunnelling between branches, on forces from r²SCAN+rVV10", "program": "The DFT code, phono3py 4.13 and FourPhonon 1.3, with our own scripts for the force constants", "known_error": "In our tests near 300 K, some in PBEsol, crystals that were too anharmonic for this method or had imaginary modes came out at 0.3 to 4 times the measured value."}, "notes": ["The crystal is taken as perfectly ordered, and any mixing of its elements on one kind of site, as in a solid solution, would usually lower the conductivity, and greatly if their masses differ widely.", "An element's sites are numbered in the order in which the structure lists them.", "Wavevectors q are in the reciprocal axes of the conventional cell.", "The remaining notes are on the crystal's structure and ground state.", "The gap in r²SCAN+rVV10 is typically 20 to 30% too narrow, by our tests."], "caution": "Some of these results are doubtful; see the notes after them.", "structure": {"cell": {"a": 7.265, "b": 10.146, "c": 7.09}, "sites": [["K", "4c", 0.022, 0.25, 0.0721], ["K", "8d", 0.2082, 0.0383, 0.7069], ["O", "4a", 0, 0, 0], ["Cl", "4c", 0.4532, 0.25, 0.9876]], "relaxed_in": "r²SCAN+rVV10", "starting_structure": "a calculated one from the Materials Project"}, "values": {"conductivity_W_per_m_K": null}, "ground_state": {"method": "r²SCAN+rVV10", "program": "dft", "energy_above_hull_meV_per_atom": 23, "magnetic_order": "none"}, "notes_on_the_results": {"notes": ["The conductivity isn't settled, since at 300 K the calculated widths of its phonons are on average 24.6% of their frequencies, counting none as over 100%, and we trust this perturbation theory only up to 8%. Without four-phonon scattering, whose calculated rates are unsure once they are so high, the mean width would be 13.7%. The fitted force constants give no imaginary phonon.", "The solution itself came to 0.51 W/(m K), as a mean over directions. That and the figures below may be far off, and count as no values. In our tests, crystals that were too anharmonic mostly came out at 0.4 to 0.9 times their measured conductivities, but CuI at 4 times. The force constants were fitted to the forces in 70 randomly displaced supercells, with Born charges found by perturbation theory with r²SCAN.", "By direction, the solution came to 0.51 W/(m K) along a, 0.50 along b and 0.52 along c.", "The heat capacity is 1.51 MJ/(m³ K). In displacements as large as classical thermal motion's, the cubic forces are 30% of the harmonic ones. The strongest bonds set that figure, which says little of a loosely held atom. Over all the modes, most of which carry little heat, the phonons' widths are on average 24.6% of their frequencies, and would be 13.7% without four-phonon scattering. Four-phonon collisions make 30% of the scattering of those that carry the heat.", "Half of the heat is carried by phonons below 117 cm⁻¹, and nine tenths below 278, in a spectrum that reaches 349 and whose widest gap runs from 216 to 249. Half is carried by free paths of over 0.57 nm, in modes that hold 7.4% of the heat capacity. Half is carried by phonons that are faster than 1.5 km/s, and half by those that live longer than 0.48 ps. These medians follow whichever modes still carry the heat, so more scattering can raise them.", "By frequency, in steps of 50 cm⁻¹ from zero, the shares of the heat are 35, 11, 14, 19, 2 and 15%, with 5% above 300. By branch, counted from the lowest at each wavevector, the first 6 carry 12, 11, 8, 1, 1 and 1%, and the other 54 together 66%.", "These are the 8 modes with the largest shares of the heat on this mesh of 315 wavevectors, each with its number of equivalent wavevectors, its frequency, speed and lifetime, and their joint share: branch 2 at q = (0, 1/5, 0), ×2, 15 cm⁻¹, 2.2 km/s, 8.8 ps, 2.5%; branch 3 at q = (1/7, 1/5, 0), ×4, 38 cm⁻¹, 3.5 km/s, 1.9 ps, 2.3%; branch 1 at q = (1/7, 1/5, 1/9), ×8, 20 cm⁻¹, 1.8 km/s, 3.3 ps, 1.9%; branch 1 at q = (0, 0, 1/9), ×2, 11 cm⁻¹, 2.1 km/s, 9.9 ps, 1.8%; branch 1 at q = (1/7, 0, 0), ×2, 15 cm⁻¹, 2.2 km/s, 5.8 ps, 1.7%; branch 1 at q = (1/7, 0, 1/9), ×4, 15 cm⁻¹, 1.7 km/s, 5.1 ps, 1.4%; branch 3 at q = (0, 1/5, 1/9), ×4, 35 cm⁻¹, 3.9 km/s, 0.92 ps, 1.3%; branch 3 at q = (1/7, 0, 0), ×2, 26 cm⁻¹, 3.4 km/s, 1.8 ps, 1.2%. The modes nearest Γ also stand for the longer waves that the mesh misses, so their shares, and those of the lowest frequencies, depend on the mesh. The four-phonon rates are sampled at random, so the lifetime and share of a mode that is scattered mostly that way can be far off.", "It would be 18% higher without four-phonon scattering, the same with one isotope of each element, and the same by relaxation times, which treat every collision as resisting the flow. Tunnelling between modes gives 66% of it, or 0.34 W/(m K), which is left out of the shares of the heat above. Our own correction for the longest sound waves, which phono3py's mesh samples poorly, gives 3% of the conductivity. In grains of 100 nm, whose walls scatter every phonon, it is 0.51 W/(m K), or 100% as much. That includes 0.34 W/(m K) of tunnelling, which was calculated again with the walls' scattering added to the modes' widths. Of the heat in those grains, tunnelling aside, half is carried below 122 cm⁻¹ and nine tenths below 279, and the lowest three branches carry 30%. With tunnelling, the conductivity within such a grain is 0.51 W/(m K) along a, 0.49 along b and 0.51 along c. Tunnelling isn't calculated again for the mean values without four-phonon scattering and with one isotope of each element, but is held at 0.34 W/(m K).", "By the fitted force constants, the lowest optical mode at Γ is 40 cm⁻¹, with 86% of its kinetic energy on K (85% on K2); and the lowest mode of the waves that double the cell, at q = (0, 1/2, 1/2), is 12 cm⁻¹, with 73% of its kinetic energy on K (44% on K1 and 29% on K2) and 24% on Cl. Under 40 cm⁻¹ the fit can be off by tens of cm⁻¹, and can hide a weak instability. A mode can be low because its atoms are heavy, so these shares needn't show which atom is held most loosely.", "At 300 K its phonons are strongly damped. Heat then also shifts their frequencies, which is left out, and can change the value by a third or more.", "In its harmonic spectrum, by frozen waves, a mode at Γ or on the zone's boundary is too soft, beside the calculation's noise, to be sure of its frequency or that it's real.", "The remaining notes are on the crystal's structure and ground state.", "Only estimates put some other structures of this formula higher, so one may still be lower. They rest on stored DFT results in the DFT code's r²SCAN, shifted by a fit to the scale of the DFT code's r²SCAN+rVV10. Only the shift depends on structures that a learned potential relaxed."]}, "run_times": {"this_property": ["Drawing of randomly displaced supercells: 2 s on 4 vCPUs (AMD EPYC).", "r²SCAN+rVV10 single point, 74 runs: from 11 s (60 atoms, 4 k-points) to 87 s (100 atoms, 12 k-points) on 16 vCPUs, summing to 30 min.", "r²SCAN DFPT permittivity and Born charges with their ground state (20 atoms, 54 k-points, further k-points of its own for the field's response): 38 s on 16 vCPUs (AMD EPYC).", "phono3py and FourPhonon, phonon Boltzmann transport with three-phonon scattering and randomly sampled four-phonon processes, after a fit of force constants to given forces (20 atoms, 315 three-phonon q-points): 7.2 min on 16 vCPUs (AMD EPYC).", "Together these used 10 vCPU-hours."]}}